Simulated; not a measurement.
{"formula": "LaYNi4In2", "space_group": "Pmm2", "property": "Bader charges", "method": {"name": "r²SCAN, with Bader's analysis of the density", "program": "our DFT code", "known_error": "In our tests on over 100 crystals, our DFT code's and VASP's mean charges of an element differed by 0.01 e in the median, and by about 0.3 e at most, in perchlorates, where our DFT code's match a calculation with all the electrons."}, "notes": ["Sites are numbered by element in the order of the structure's list, and are given only where an element's atoms differ by 0.05 e or more.", "A Bader charge is not an oxidation state: in a salt it's usually smaller, and in an alloy it also counts how the atoms share the space.", "Our own script averages the atoms' charges, and gives any maximum of the density on a bond between two like atoms of a non-metal or metalloid to those atoms.", "Electrons between the atoms, as in an electride, count as an atom's unless the density has a maximum there."], "structure": {"cell": {"a": 4.034, "b": 5.179, "c": 7.069}, "sites": [["La", "1a", 0, 0, 0], ["Y", "1b", 0, 0.5, 0.4674], ["Ni", "1a", 0, 0, 0.6242], ["Ni", "1b", 0, 0.5, 0.8476], ["Ni", "2h", 0.5, 0.2597, 0.728], ["In", "1c", 0.5, 0, 0.3945], ["In", "1d", 0.5, 0.5, 0.0886]], "relaxed_in": "r²SCAN", "starting_structure": "a calculated one from the Open Quantum Materials Database"}, "values": {"mean_charges_e": {"La": 1.28, "Y": 1.63, "Ni": -0.52, "In": -0.41}, "charges_of_unlike_sites_e": {"Ni1": -0.6, "Ni2": -0.55, "Ni3": -0.47, "In1": -0.38, "In2": -0.45}, "mean_basin_volumes_Å3": {"La": 21.7, "Y": 16.1, "Ni": 14.5, "In": 25.9}}, "ground_state": {"method": "r²SCAN", "program": "our DFT code", "energy_above_hull_meV_per_atom": 16, "magnetic_order": "none"}, "run_times": {"this_property": ["Our DFT code, r²SCAN single point with Bader charges (8 atoms, 600 k-points): 1.8 min on 4 vCPUs (AMD EPYC)."]}}